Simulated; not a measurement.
{"formula": "ZnTiF6", "space_group": "R-3", "property": "point defect", "of": {"defect": "O on F's site"}, "method": {"name": "r²SCAN supercell at one k-point, searched from several starting structures in PBEsol, relaxed in VASP, given its energies by single points in our DFT code, corrected for its size, and set against HSE06's band edges", "program": "VASP 6.6.1 for the supercells' structures, with our DFT code for their energies, our DFT code for the band edges and the permittivity, and pydefect 0.10.1 for the correction", "known_error": "Twenty-four acceptors' levels were 0.26 eV from measured ones on average, and mostly too deep; formation energies were 0.5 eV off for Schottky and Frenkel pairs, nearly all in halides, and a like calculation of neutral oxygen vacancies was 0.8 eV off. All those tests but the oxygen vacancies' had VASP's energies for the supercells, and not our DFT code's. The cells weren't relaxed again in our DFT code, which would usually change the energies only slightly. A capture's relaxation and emission peak are more sensitive to that."}, "notes": ["Charges from +3 to −1 were calculated, in a supercell of 64 atoms whose images lie 10.3 Å apart. There, at one mean-value k-point, away from Γ, VASP relaxed 19 defect structures with PBEsol, and then, with r²SCAN, the best at each charge that the defect held. A relaxation stops, often at its first step in the second functional, once it is predicted to gain under 4 meV more in the first or 8 meV in the second, and that gain is counted. One that runs out of steps may have up to 50 meV left. The size correction (after Kumagai and Oba) uses a static permittivity of 8.3 to 9.2 by axis.", "The remaining notes are on the crystal's structure and ground state.", "The gap of a halide in r²SCAN is typically 25 to 35% too narrow, by our tests."], "caution": "Some of these results are doubtful; see the notes after them.", "structure": {"cell": {"a": 5.147, "c": 13.513}, "sites": [["Zn", "3a", 0, 0, 0], ["Ti", "3b", 0, 0, 0.5], ["F", "18f", 0.0135, 0.4004, 0.2468]], "relaxed_in": "r²SCAN", "starting_structure": "a calculated one from the Materials Project"}, "values": {"host_band_gap_eV": 6.54, "stable_charges": null, "transition_levels": [{"charges": "+3/+2", "above_valence_band_eV": null, "below_conduction_band_eV": null}, {"charges": "+2/+1", "above_valence_band_eV": 1.13, "below_conduction_band_eV": 5.41}, {"charges": "+1/0", "above_valence_band_eV": 1.89, "below_conduction_band_eV": 4.65}, {"charges": "0/-1", "above_valence_band_eV": 3.24, "below_conduction_band_eV": 3.3}], "formation_energy_with_fermi_level_at_valence_band_top_eV": {"+3": null, "+2": -0.95, "+1": null, "0": 2.07, "-1": 5.32}, "formation_energy_with_fermi_level_in_mid_gap_eV": 2.04, "growth_for_these_energies": {"favours_the_defect": "most", "chemical_potentials_from_elements_at_0_K_eV": {"O": -1.1, "F": -2.67}, "in_equilibrium_with": ["O₂ gas at 1000 K and 1 bar", "solid ZnF₂ from the Materials Project", "solid TiOF₂ from our own calculations"]}, "unpaired_electrons": {"+3": null, "+2": 1, "+1": null, "0": 1, "-1": 0}, "capture_of_a_carrier": {"charge_before": 0, "captures": "electron", "zero_phonon_line_eV": 3.3, "relaxation_energy_eV": 2.01, "mean_phonon_energy_meV": 57, "huang_rhys_factor": 35.2, "classical_barrier_to_nonradiative_capture_eV": 0.21, "emission_peak_if_radiative_eV": 1.29, "emission_width_at_300_K_eV": 0.89}}, "ground_state": {"method": "r²SCAN", "program": "our DFT code", "energy_above_hull_meV_per_atom": 0, "magnetic_order": "none"}, "notes_on_the_results": {"notes": ["Aligned by the mean electrostatic potential, HSE06's valence-band top lies 1.31 eV below r²SCAN's, and its conduction-band bottom 0.67 eV above r²SCAN's, whose gap is 4.56 eV with the supercell's settings. Unless it is said below, a deep level stays put while those edges move, so its depth changes by that edge's shift.", "The formation energies and levels are from single points in our DFT code with r²SCAN, at the same k-point, on the structures that VASP relaxed: the perfect cell's and the defect's at charges of +3, +2, +1, 0 and −1. The elements' energies are our DFT code's too, as the chemical potentials are. The structures, the spins, the orbitals that decide which states count and the relaxation that follows a capture are VASP's. So are r²SCAN's own gap and band edges above, and the energy by which the perfect crystal traps a carrier, which therefore compares only roughly with the energies here.", "At a charge of −1, it has 1 Ti at 1.71 Å and 1 Zn at 1.89 Å, where F had 1 Ti at 1.87 Å and 1 Zn at 2.01 Å. At a charge of 0, with one unpaired electron and 86% of the atoms' spin on one O, it has 1 Ti at 1.95 Å and 1 Zn at 1.98 Å, where F had 1 Ti at 1.87 Å and 1 Zn at 2.01 Å. At a charge of +1, with two unpaired electrons and 82% of the atoms' spin on one O, it has 1 Zn at 2.10 Å and 1 Ti at 2.20 Å, where F had 1 Ti at 1.87 Å and 1 Zn at 2.01 Å. At a charge of +2, with one unpaired electron and 70% of the atoms' spin on one O, it has 1 F at 1.35 Å, where F had 1 Ti at 1.87 Å and 1 Zn at 2.01 Å (of which 1 Zn is now 2.33 Å away and 1 Ti is now 2.30 Å away), and lies 0.5 Å off the site, and one F atom has moved 2.6 Å off its site. At a charge of +3, it has 1 F at 1.35 Å, where F had 1 Ti at 1.87 Å and 1 Zn at 2.01 Å (of which 1 Zn is now 2.33 Å away and 1 Ti is now 2.36 Å away), and lies 0.6 Å off the site, and one F atom has moved 2.6 Å off its site.", "At a charge of 0 the defect can capture an electron from the conduction-band bottom, which frees 3.30 eV. The atoms then move, by 2.9 amu^½ Å in mass-weighted distance, and give 2.01 eV to phonons, so the emission peaks at 1.29 eV. Of that relaxation, 0.57 eV is the correction for the cell's size, mostly for the ions' polarisation beyond it. The motion and its forces are only those within the cell. By the forces that set off that motion, the phonons' mean energy is 57 meV, and so the Huang–Rhys factor is 35. That makes the band 0.80 eV wide at half its height in the cold, and 0.89 eV at 300 K. The two states' parabolas cross 0.21 eV up, which is the classical barrier to capture without light. Any error in HSE06's gap passes into these energies. Stiff modes rule the phonons' mean energy, so the Huang–Rhys factor is a lower bound. The electron is taken from its band's edge, though by this method it first traps itself in this crystal, by 1.21 eV, which would lower the zero-phonon line by as much. In our tests in GaN, this method's emission peaks were 0.15 to 0.9 eV too low.", "F₂ and O₂ are taken as no richer than at 1000 K and 1 bar, and all else is at 0 K. With the Fermi level near enough to the valence-band top, or less than 1.23 eV below the conduction-band bottom, its energy is below zero, so it would form until it had pushed the Fermi level back.", "The size correction reaches 1.7 eV, so the energy at a charge of +3 is less sure. The level (+2/+1) lies inside r²SCAN's own valence band, and would leave the gap if it moved with that edge to HSE06's. By this method, the last hole at a charge of +3 and +2 is bound hardly more deeply, if at all, than one that traps itself in the perfect crystal, which gains 1.22 eV with its self-interaction avoided. So it may belong or pass to the host, and those charges may not be stable. Each charge's spin was chosen at a k-point that splits degenerate levels, and in PBEsol unless another came close there, so a higher one may be the true one. Only the nearest neighbours are listed, so longer bonds may be left out. HSE06 often makes so wide a gap too narrow, by a few tenths of an eV or, in the widest, by over 2 eV, so levels may lie further from one edge or both than is given, and one just inside the true gap may be missed. The edges' error also passes into the formation energies of charged states, and of those with a shallow or localised carrier.", "With two or more holes, this defect may have a lower structure than the search found, since the atoms around it can then bond or move in more ways than were tried. So the values that this is likeliest to change aren't given, and the others are for the structures that were found.", "The remaining notes are on the crystal's structure and ground state.", "An estimate puts this formula's other structure higher. It rests on a stored DFT result in ABINIT's r²SCAN, shifted by a fit to the scale of our DFT code's r²SCAN. Only the shift depends on a structure that a learned potential relaxed."]}, "run_times": {"this_property": ["Our DFT code, r²SCAN single point (8 atoms, 98 k-points): 4 s on 4 vCPUs (AMD EPYC).", "Our DFT code, HSE06 single point (8 atoms, 4×4×4 k-mesh): 8 s on 16 vCPUs (AMD EPYC).", "Our DFT code, r²SCAN single point with band energies (8 atoms, 6×6×6 k-mesh, bands at 4 k-points): 6 s on 4 vCPUs (Intel Xeon).", "Our DFT code, r²SCAN DFPT Γ-point phonons, permittivity and Born charges with their ground state (8 atoms, 98 k-points, further k-points of its own for the field's response): 15 s on 16 vCPUs (AMD EPYC).", "pydefect, finite-size charge corrections, 23 runs: 1 to 4 s each on 4 vCPUs, summing to 55 s.", "Our DFT code, r²SCAN single point, 6 runs (64 atoms, 1 k-point): from 23 s to 78 s (spin-polarised) on 4 vCPUs (Intel Xeon), summing to 4.0 min.", "Its runs, timed or not, include those on the perfect crystal, and any on an element, but not those behind its hull of competing phases."]}}